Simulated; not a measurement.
{"formula": "CsKGa2Br8", "space_group": "R-3", "property": "orbital make-up of the electronic states", "method": {"name": "r²SCAN+rVV10, with Löwdin's projections of the states", "program": "our DFT code", "known_error": "In our tests on 61 crystals, our DFT code and VASP agreed within 0.05 eV on a centre and 1 point on a share nine times in ten, but another choice of orbitals often changes a share by 10 to 60% of itself, and typically moves a centre by 0.1 eV, or by 0.3 for an early metal's d and 0.7 for a metal's p."}, "notes": ["Our DFT code projects the states on free atoms' orbitals, made orthogonal by Löwdin's method, and our own script averages over energy, so counts and shares are approximate.", "A shell's centre is the mean energy of the middle 80% of its filled states, over all its element's atoms, and its marks are the means around their 10% and 90% points. Its count includes its share of the bonds, so a formally empty shell has one too.", "Energies are from the valence-band top, and states are counted down to −17 eV. A shell may have gaps between its marks, so its centre is a mean and needn't be a level. Weight in a distant band can pull a mark far out, and the centre too.", "The shares of the highest filled and the lowest empty state are means over any states that are degenerate with them. Those within 0.3 eV can differ, since a flatter band nearby can outweigh that state.", "The rest of the states lies in shells that aren't named, such as most elements' outer s, or in no orbital, as between the atoms. At the lowest empty state it is so large that the named shells are a poor description. Most metals' empty p shells aren't projected on, so their neighbours' counts and shares take in part of that weight.", "The empty d shell of Cs isn't projected on, so the other atoms' shares take in part of that weight.", "These states are calculated without spin–orbit coupling, which would split Br 4p and Cs 5p.", "The remaining notes are on the crystal's structure and ground state.", "The gap of a halide in r²SCAN+rVV10 is typically 25 to 35% too narrow, by our tests."], "values": {"filled_shells": {"Cs 5p": {"electrons_per_atom": 6.0, "centre_eV": -6.21, "lower_mark_eV": -6.3, "upper_mark_eV": -6.2}, "K 3p": {"electrons_per_atom": 6.0, "centre_eV": -11.75, "lower_mark_eV": -11.8, "upper_mark_eV": -11.7}, "Ga 4s": {"electrons_per_atom": 0.9, "centre_eV": -6.75, "lower_mark_eV": -14.0, "upper_mark_eV": -5.0}, "Ga 4p": {"electrons_per_atom": 1.6, "centre_eV": null, "lower_mark_eV": null, "upper_mark_eV": -1.9}, "Br 4p": {"electrons_per_atom": 5.4, "centre_eV": -1.08, "lower_mark_eV": -3.0, "upper_mark_eV": -0.2}}, "shares_within_0.3_eV_of_the_valence_band_top_percent": {"Br 4p": 99, "the rest": 1}, "shares_within_0.3_eV_of_the_conduction_band_bottom_percent": {"Ga 4s": 36, "Br 4p": 33, "the rest": 30}, "shares_of_the_highest_filled_state_percent": {"Br 4p": 99, "the rest": 1}, "shares_of_the_lowest_empty_state_percent": {"Ga 4s": 32, "Br 4p": 27, "the rest": 41}}, "structure": {"cell": {"a": 6.998, "c": 29.658}, "sites": [["Cs", "3a", 0, 0, 0], ["K", "3b", 0, 0, 0.5], ["Ga", "6c", 0, 0, 0.2562], ["Br", "6c", 0, 0, 0.3349], ["Br", "18f", -0.0048, 0.3809, 0.4368]], "relaxed_in": "r²SCAN+rVV10", "starting_structure": "a calculated one from the Alexandria database"}, "ground_state": {"method": "r²SCAN+rVV10", "program": "our DFT code", "energy_above_hull_meV_per_atom": 6, "magnetic_order": "none"}, "notes_on_the_results": {"notes": ["Part of Ga 4p lies far down, among the s bands, which pull its lower mark down to −13.8 eV, and can pull its centre too, which comes out at −5.67 eV, so neither is given as a value.", "The highest energy at which Cs 5p holds most of the states is −6.18 eV, and the next band begins 0.95 eV above that. The highest energy at which K 3p holds most of the states is −11.73 eV, and the next band begins 5.45 eV above that."]}, "run_times": {"this_property": ["Our DFT code, r²SCAN+rVV10 single point with density of states (12 atoms, 5×5×5 k-mesh, 10×10×10 k-mesh for the density of states): 45 s on 16 vCPUs (AMD EPYC)."]}}